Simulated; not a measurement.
{"material": "amorphous As₅Se₇₀Te₂₅", "nominal_atomic_percent": {"As": 5.0, "Se": 70.0, "Te": 25.0}, "how_its_cells_were_made": "A learned potential (a NEP) cooled 6 melts of about 100 atoms (starting temperature 1200 K) at 0.7 K/ps, under 0.3 GPa, and another, PET-MAD, annealed them. VASP, in r²SCAN+rVV10 without spin, then relaxed each glass's atoms and volume at 0 K. The melts were cooled under a load, which was chosen to bring six trial glasses near their measured densities. So fast a quench leaves more disorder than a real glass has, and the composition may really crystallise or unmix.", "cell": "Number 4 of 6. One cell's values scatter about the glass's.", "atoms_in_the_cell": {"As": 6, "Se": 71, "Te": 25}, "structure": {"method": "A learned potential's quench, last relaxed in r²SCAN+rVV10 by our DFT code.", "cubic_cell_side_angstrom": 14.939, "positions_angstrom": {"As": [[11.46, 5.15, 5.65], [5.94, 7.07, 12.6], [0.61, 14.51, 1.28], [2.71, 7.57, 14.07], [7.77, 7.79, 0.86], [6.72, 12.33, 8.13]], "Se": [[11.27, 4.23, 1.33], [0.91, 4.24, 9.3], [8.6, 11.9, 4.64], [14.09, 5.57, 14.53], [11.62, 10.74, 13.29], [14.7, 6.19, 6.05], [4.9, 5.11, 13.59], [5.45, 13.61, 10.59], [3.7, 13.95, 9.06], [9.79, 4.63, 4.1], [11.77, 2.3, 7.06], [11.93, 12.03, 5.6], [4.67, 13.07, 6.98], [2.23, 2.34, 9.12], [14.39, 13.45, 7.66], [4.0, 4.41, 11.52], [12.42, 13.26, 11.03], [11.51, 11.9, 7.88], [8.16, 7.3, 13.49], [1.74, 8.96, 7.51], [12.59, 12.48, 2.06], [1.47, 14.35, 6.85], [7.36, 14.9, 4.26], [1.41, 1.73, 6.93], [3.41, 5.45, 2.4], [7.81, 2.97, 6.98], [9.93, 10.81, 14.89], [7.98, 5.28, 10.03], [4.9, 8.7, 14.06], [0.44, 7.48, 11.11], [10.11, 7.28, 1.15], [2.69, 7.5, 11.63], [13.4, 6.67, 7.96], [8.75, 12.91, 11.95], [3.3, 3.25, 1.61], [1.41, 9.57, 14.52], [8.54, 3.93, 13.39], [5.64, 5.53, 3.19], [0.12, 9.86, 10.74], [7.64, 14.48, 7.51], [5.55, 9.75, 9.96], [11.38, 0.05, 7.82], [7.84, 8.21, 4.09], [13.07, 6.58, 4.39], [4.15, 1.2, 13.1], [12.09, 4.38, 14.06], [11.99, 3.68, 8.95], [14.49, 14.88, 3.41], [7.66, 10.77, 6.5], [6.95, 5.52, 1.24], [5.74, 0.24, 0.72], [12.44, 2.32, 2.22], [9.12, 11.52, 9.87], [9.37, 0.05, 9.06], [0.83, 4.37, 13.45], [13.89, 3.21, 10.21], [1.9, 12.73, 2.29], [5.14, 2.36, 11.3], [0.81, 2.27, 14.6], [4.22, 4.47, 6.42], [13.71, 13.41, 0.16], [9.7, 4.9, 11.58], [8.38, 3.03, 9.23], [7.2, 2.02, 1.28], [0.41, 2.12, 3.78], [12.25, 8.55, 12.63], [10.09, 6.74, 6.94], [4.85, 5.85, 8.27], [2.02, 10.27, 9.45], [2.6, 14.62, 12.3], [3.54, 8.7, 2.92]], "Te": [[13.09, 9.81, 5.15], [12.68, 9.29, 8.03], [14.8, 13.24, 10.23], [7.02, 11.34, 2.73], [1.45, 10.7, 5.69], [10.33, 13.69, 2.12], [10.18, 8.64, 3.32], [0.22, 0.74, 12.65], [5.33, 2.27, 7.05], [4.8, 11.4, 11.77], [11.25, 7.97, 10.36], [11.81, 0.81, 11.38], [10.71, 0.56, 13.89], [3.84, 12.3, 0.7], [1.21, 8.78, 2.0], [5.44, 13.68, 2.82], [10.69, 1.08, 3.57], [8.12, 9.31, 10.33], [7.94, 6.11, 5.72], [8.3, 1.45, 12.91], [5.98, 7.8, 7.09], [7.74, 11.33, 13.54], [3.96, 10.65, 4.62], [2.99, 2.0, 3.83], [6.41, 2.27, 3.74]]}}, "density": {"method": "The volume that VASP's r²SCAN+rVV10 gave after the learned potential's quench.", "known_error": "It was about 4% under the measured density in 32 chalcogenide glasses and films.", "g_per_cm3": 4.61}, "thermal_conductivity": {"method": "Calculated by the harmonic theory of Allen and Feldman, in r²SCAN+rVV10 without spin, by our plane-wave PAW DFT code. That relaxed the cell's atoms again at its volume, to 0.003 eV/Å, and found its force constants by perturbation theory, at 300 eV and Γ. They were interpolated to 4×4×4 wavevectors. The long-ranged forces of the Born charges are left out in this cell, where the filled and empty levels at that k-point, which may be a defect's, lie within 0.5 eV, and the levels there are smeared by 0.05 eV. A mode's diffusivity sums its couplings to the others by the heat flux, and we gave that sum's delta function a Gaussian's standard deviation of 0.3 meV, which is four spacings of the lower half of the modes. The modes have Bose–Einstein statistics, and the structure is frozen at every temperature. Anharmonicity, the long free paths of sound waves, any electrons' heat and a film's interfaces are left out.", "known_error": "It usually reads low, and it failed its check on changes. For about 35 chalcogenide glasses and films at room temperature, it gave a median of about 0.75 of the measured value, and 0.6 to 1.15 for eight in ten. Most bulk selenides read about 0.7, as did Ge₂Sb₂Te₅, the best-measured film, while one laboratory's films and two Te-rich glasses mostly read high. It followed the changes among bulk Ge–Ga–Se glasses, but among like tellurides it did worse than assuming none. Other temperatures are unchecked, and many such glasses soften or crystallise below 600 K.", "cautions": ["Some of these results are doubtful; see the notes after them."], "at_300_k_w_per_m_k": 0.112, "along_x_y_and_z_at_300_k_w_per_m_k": [0.117, 0.107, 0.112], "by_temperature_w_per_m_k": {"100 K": 0.106, "150 K": 0.11, "200 K": 0.111, "250 K": 0.112, "300 K": 0.112, "400 K": 0.112, "500 K": 0.112, "600 K": 0.113}, "notes_on_the_results": {"cautions": ["In this cell, some interpolated modes away from Γ are imaginary, and are left out."]}}, "run_times": ["r²SCAN+rVV10 relaxation, perturbation theory and Allen–Feldman sums in our DFT code (102 atoms): 3,555 s on 16 vCPUs (AMD EPYC)."]}